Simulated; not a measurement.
{"formula": "KWF5", "space_group": "C2/c", "property": "Bader charges", "method": {"name": "r²SCAN+U (U = 3 eV on W), with Bader's analysis of the density", "program": "our DFT code", "known_error": "In our tests on over 100 crystals, our DFT code's and VASP's mean charges of an element differed by 0.01 e in the median, and by about 0.3 e at most, in perchlorates, where our DFT code's match a calculation with all the electrons."}, "notes": ["A Bader charge is not an oxidation state: in a salt it's usually smaller, and in an alloy it also counts how the atoms share the space.", "Our own script averages the atoms' charges, and gives any maximum of the density on a bond between two like atoms of a non-metal or metalloid to those atoms.", "The values leave out spin–orbit coupling.", "The remaining notes are on the crystal's structure and ground state.", "The gap in r²SCAN+U may be too narrow, but a U on Mo or W can also open a gap in a crystal that is really a metal.", "The magnetic orders were compared without spin–orbit coupling, which is strong on W, and can change which is lowest.", "r²SCAN+U can choose the wrong magnetic order, or give one to a crystal that really has none."], "caution": "The crystal's structure or ground state is in some doubt; see the notes after the results.", "structure": {"cell": {"a": 9.971, "b": 7.339, "c": 8.012, "beta": 115.18}, "sites": [["K", "4e", 0, 0.4647, 0.25], ["W", "4a", 0, 0, 0], ["F", "4e", 0, 0.0759, 0.25], ["F", "8f", 0.0108, 0.262, 0.9692], ["F", "8f", 0.2136, 0.0145, 0.6152]], "relaxed_in": "r²SCAN+U (U = 3 eV on W)", "starting_structure": "a calculated one from the Alexandria database"}, "values": {"mean_charges_e": {"K": 0.92, "W": 2.76, "F": -0.74}, "mean_basin_volumes_Å3": {"K": 19.8, "W": 11.7, "F": 16.9}}, "ground_state": {"method": "r²SCAN+U", "program": "our DFT code", "energy_above_hull_meV_per_atom": 16, "magnetic_order": "antiferromagnetic"}, "notes_on_the_results": {"notes": ["The basins leave out 13% of the cell, where the density is under 0.001 electrons per bohr³.", "The remaining notes are on the crystal's structure and ground state.", "The lowest calculated mixture of competing phases rests on the fitted energy of W, with which that metal's compounds are usually off by 0.1 eV for each of its atoms, and seldom by over 0.3. Alloys and other metal-rich compounds of W are left out in r²SCAN+U, and one of them might lower the mixture."]}, "run_times": {"this_property": ["Our DFT code, r²SCAN+U single point with Bader charges (14 atoms, 144 k-points, spin-polarised): 47 s on 16 vCPUs (Intel Xeon)."]}}